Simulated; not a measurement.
{"formula": "Sc2MnZn16", "space_group": "R3m", "property": "magnetic ground state among collinear orders", "method": {"name": "r²SCAN", "program": "dft", "known_error": "On metals of V to Ni other than oxides and halides in our tests, it told rightly whether a magnet has a net moment or is an antiferromagnet in 82 of 96, made strong magnets' net moments 14% too large on average, and gave moments to 13 of 22 that have no magnetic order. Its competing phases and elements may have used any of our builds. Put on one zero, their energies agreed within 0.13 meV per atom in nine of ten, but about one magnetic run in fifty ended in another state."}, "notes": ["The moments are spins alone, and a site's is that within a sphere whose radius is about 0.4 of its atom's shortest bond.", "A label such as Sc1 counts that element's sites, in the structure's order.", "Plain r²SCAN's moments in the antiferromagnetic metals that we tested were about right where the measured ones are large, but 1 to 2 μB too high where those are about 2 μB or less. Plain r²SCAN also gives moments, small or large, to many metals that have no magnetic order."], "caution": "Some of these results are doubtful; see the notes after them.", "structure": {"cell": {"a": 8.745, "c": 12.895}, "sites": [["Sc", "3a", 0, 0, 0], ["Sc", "3a", 0, 0, 0.3295], ["Mn", "3a", 0, 0, 0.5686], ["Zn", "3a", 0, 0, 0.7721], ["Zn", "9b", 0.1648, 0.8352, 0.1456], ["Zn", "9b", 0.1668, 0.8332, 0.496], ["Zn", "9b", 0.1747, 0.8253, 0.8446], ["Zn", "18c", 0.0345, 0.368, 0.3289]], "relaxed_in": "r²SCAN", "starting_structure": "a calculated one from the Alexandria database"}, "values": {"magnetic_order": "antiferromagnetic", "kind_of_order_is_decided_in_this_method": true, "net_moment_μB_per_formula_unit": 0.0, "site_moments_μB": {"Sc1": [0.15, -0.15], "Sc2": [0.04, -0.04], "Mn": [3.91, -3.91]}, "list_of_orders": [{"order": "the ground state's order (spins opposed in all of the Mn–Mn pairs at 6.63 Å)", "energy_meV_per_magnetic_atom": -18.0}, {"order": "parallel spins", "energy_meV_per_magnetic_atom": 0}, {"order": "spins opposed in 2/3 of the Mn–Mn pairs at 6.63 Å", "energy_meV_per_magnetic_atom": 0.5}, {"order": "spins opposed in 1/3 of the Mn–Mn pairs at 6.63 Å", "energy_meV_per_magnetic_atom": 3.4}]}, "ground_state": {"method": "r²SCAN", "program": "dft", "energy_above_hull_meV_per_atom": 14}, "notes_on_the_results": {"notes": ["By their coarse meshes of k-points, the list's energies can be several meV off.", "Spins are opposed in all of the Mn–Mn pairs at 6.63 Å and in none at 8.74 Å. The spins form alternating (001) layers, 4.3 Å apart. With its spins parallel, the net moment is 4.26 μB per formula unit, which counts the spin outside the spheres too.", "This is the lowest state found from four collinear starts. The list's distances and energies, per Mn, are from rougher runs with fewer k-points, on the structure relaxed from parallel spins. With the full k-points, and relaxed only where that promised a gain, this state lies 13.6 meV per Mn below parallel spins. Relaxing this order promised next to no gain, so its structure is the one to which the parallel start relaxed."]}}